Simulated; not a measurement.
{"formula": "CsVMo2O8", "space_group": "P-3m1", "property": "phonon spectrum", "method": {"name": "harmonic phonons by finite displacements in r²SCAN+U", "program": "Our DFT code for the forces and phonopy 4.13 for the interpolation, with our own scripts for the force constants and sums", "known_error": "In our tests of r²SCAN, 11 of 136 crystals with a measured structure had an imaginary mode, and in 7 crystals whose lowest mode was at 20i to 73i cm⁻¹, VASP's lay within 9 cm⁻¹ of it."}, "notes": ["Its magnetic state has less symmetry than its space group, as has any distortion that comes with it, which can split modes, and where it makes two kinds of one named point, the softer is listed.", "The LO–TO splitting is from Born charges and ε∞ found by perturbation theory in our DFT code with PBEsol+U, on the crystal as relaxed in PBEsol+U, with a U of 4.38 eV on Mo and 2.4 eV on V, so the longitudinal modes and the highest frequency are less sure than the rest.", "The optical frequencies at Γ are without the shift of the longitudinal modes.", "The zone's boundary is listed only where a wave doubles the cell.", "A negative frequency is an imaginary one.", "The remaining notes are on the crystal's structure and ground state.", "In our tests on oxides, the gap in r²SCAN with a U missed measured ones by 0.5 eV on average, and was about as often too wide as too narrow.", "r²SCAN+U can choose the wrong magnetic order, or give one to a crystal that really has none."], "caution": "Some of these results are doubtful; see the notes after them.", "values": {"has_imaginary_modes": null, "highest_frequency_cm-1": 973, "optical_frequencies_at_gamma_cm-1": [-15, 43, 44, 59, 59, 81, 146, 149, 151, 152, 157, 178, 270, 270, 273, 320, 327, 330, 330, 340, 340, 359, 374, 374, 376, 689, 717, 802, 803, 877, 950, 957, 962], "highest_longitudinal_frequency_at_gamma_cm-1": 963, "frequencies_at_zone_boundary_cm-1": {"A": [-14, 26, 27, 37, 38, 41, 54, 54, 76, 132, 138, 161, 164, 167, 178, 272, 272, 272, 313, 323, 328, 331, 339, 339, 358, 377, 378, 406, 689, 717, 802, 803, 942, 952, 960, 966], "L": [17, 54, 57, 64, 68, 73, 109, 112, 133, 136, 157, 160, 182, 192, 216, 261, 268, 277, 278, 280, 319, 326, 348, 348, 377, 379, 380, 389, 695, 803, 830, 861, 882, 954, 957, 968], "M": [26, 45, 47, 53, 73, 80, 109, 118, 120, 141, 156, 166, 189, 195, 214, 261, 265, 277, 277, 283, 320, 324, 342, 352, 367, 382, 386, 395, 695, 803, 825, 850, 893, 953, 956, 973]}, "dispersion_cm-1": {"(ζ, 0, 0)": {"ζ = 0": [-15, 0, 0, 0, 43, 44, 59, 63, 81, 146, 150, 151, 152, 157, 178, 270, 273, 283, 321, 329, 330, 340, 340, 351, 359, 374, 376, 387, 689, 717, 803, 877, 923, 950, 957, 962], "ζ = 1/8*": [-20, 19, 30, 36, 58, 62, 64, 70, 81, 138, 144, 154, 157, 160, 183, 270, 272, 284, 319, 324, 328, 337, 340, 355, 355, 370, 376, 390, 690, 728, 803, 877, 917, 954, 957, 963], "ζ = 1/4*": [11, 35, 40, 53, 67, 72, 85, 101, 102, 127, 139, 155, 165, 173, 196, 270, 270, 284, 308, 309, 327, 333, 339, 350, 364, 367, 379, 395, 687, 760, 804, 875, 905, 956, 958, 966], "ζ = 1/2": [28, 45, 47, 53, 73, 80, 109, 116, 121, 143, 156, 165, 188, 195, 214, 261, 264, 276, 278, 285, 320, 324, 339, 352, 367, 382, 386, 391, 680, 805, 825, 856, 893, 953, 956, 971]}, "(ζ, ζ, 0)": {"ζ = 0": [-15, 0, 0, 0, 43, 44, 59, 63, 81, 146, 149, 151, 152, 157, 178, 270, 273, 283, 321, 327, 330, 340, 340, 352, 359, 374, 375, 387, 689, 717, 802, 877, 924, 950, 957, 962], "ζ = 1/12*": [-29, 22, 38, 44, 57, 60, 67, 74, 84, 141, 144, 154, 156, 163, 184, 270, 271, 283, 317, 323, 328, 337, 340, 353, 357, 369, 377, 392, 701, 723, 803, 877, 913, 955, 957, 965], "ζ = 1/3*": [37, 52, 52, 68, 104, 104, 112, 119, 121, 131, 147, 162, 191, 198, 199, 260, 271, 271, 275, 314, 316, 317, 338, 340, 370, 383, 384, 390, 742, 763, 823, 871, 879, 950, 958, 971], "ζ = 1/2": [28, 45, 47, 53, 73, 80, 109, 116, 121, 143, 156, 165, 188, 195, 214, 261, 264, 276, 278, 285, 320, 324, 339, 352, 367, 382, 386, 391, 680, 805, 825, 856, 893, 953, 956, 971]}, "(0, 0, ζ)": {"ζ = 0": [-15, 0, 0, 0, 43, 44, 59, 59, 92, 146, 149, 151, 152, 157, 178, 270, 270, 274, 321, 327, 330, 330, 340, 340, 359, 374, 375, 402, 689, 717, 802, 803, 936, 950, 962, 963], "ζ = 1/4*": [-14, 21, 22, 26, 36, 36, 58, 59, 85, 137, 141, 159, 160, 161, 177, 271, 271, 273, 317, 325, 328, 330, 339, 340, 358, 376, 376, 404, 689, 717, 802, 803, 939, 951, 961, 964], "ζ = 1/2": [-14, 26, 27, 37, 38, 41, 54, 54, 76, 132, 138, 161, 164, 167, 178, 272, 272, 272, 313, 323, 328, 331, 339, 339, 358, 377, 378, 406, 689, 717, 802, 803, 942, 952, 960, 966]}}, "density_of_states": {"bin_width_cm-1": 50, "percent_of_modes": [6, 13, 11, 10, 2, 11, 13, 11, 0, 0, 0, 0, 0, 1, 2, 2, 3, 4, 1, 8], "percent_imaginary": 0.6}, "mean_frequency_cm-1": null, "zero_point_energy_meV_per_atom": null, "vibrational_entropy_J_per_K_mol_atoms": null, "isochoric_heat_capacity_J_per_K_mol_atoms": null}, "structure": {"cell": {"a": 5.716, "c": 8.041}, "sites": [["Cs", "1a", 0, 0, 0], ["V", "1b", 0, 0, 0.5], ["Mo", "2d", "1/3", "2/3", 0.2863], ["O", "2d", "1/3", "2/3", 0.072], ["O", "6i", 0.1625, 0.8375, 0.3554]], "relaxed_in": "r²SCAN+U (U = 1 eV on V and 2.7 eV on Mo)", "starting_structure": "a measured one from the Crystallography Open Database"}, "ground_state": {"method": "r²SCAN+U", "program": "our DFT code", "energy_above_hull_meV_per_atom": 0, "magnetic_order": "antiferromagnetic"}, "notes_on_the_results": {"notes": ["The force constants are from frozen waves at 6 distinct wavevectors, on a superlattice that is at least 11 Å across. One more wave was calculated, where the interpolation was imaginary.", "It isn't settled whether any mode is imaginary. The lowest calculated mode is 15i cm⁻¹ at Γ. That mode's stiffness is within the calculation's noise of zero. It has 100% of its kinetic energy on O, and moves the atoms mostly perpendicular to c. O moves furthest.", "The sums over the modes don't count as values, since they need every mode to be real, which is in doubt. With every imaginary mode, which is 0.6% of all, taken as a real one of the same size, the sums over the zone give a mean frequency of 356 cm⁻¹, a zero-point energy of 66.3 meV per atom, and at 298 K an entropy of 25.2 and a heat capacity of 19.0 J/(K·mol of atoms). The lowest gap in the spectrum runs from 216 to 260 cm⁻¹.", "The forces are those of its calculated antiferromagnetic order at 0 K.", "The dispersion's lines are in the reciprocal axes of the conventional cell, and run from Γ up to the wave that doubles the primitive cell. A point with * is interpolated, which is least sure for the lowest branches, and can make a real mode imaginary. At ζ = 0 the longitudinal modes have their shift for that direction. A mode with * that lies below the lowest calculated one may be the interpolation's own error. The moments make some equivalent directions unlike. Each line is only one of those, and its indices don't say which. Here the interpolation may well make the lowest modes too soft."]}, "run_times": {"this_property": ["Our DFT code, r²SCAN+U single point, 114 runs (spin-polarised): from 20 s (24 atoms, 100 k-points) to 8.6 min (120 atoms, 20 k-points) on 16 vCPUs (AMD EPYC), summing to 4.4 h.", "Our DFT code, PBEsol+U single point, 4 runs (24 atoms, spin-polarised): from 12 s (16 k-points, light settings) to 25 s (24 k-points) on 4 vCPUs (AMD EPYC), summing to 73 s.", "Our DFT code, PBEsol+U single point (24 atoms, 96 k-points, spin-polarised): 17 s on 16 vCPUs (AMD EPYC).", "Our DFT code, PBEsol+U search for the lowest filling of the orbitals, 2 runs (24 atoms, 9 k-points, spin-polarised, light settings): 12 s to 4.5 min each on 4 vCPUs (AMD EPYC).", "Our DFT code, PBEsol+U relaxation (24 atoms, 24 k-points, spin-polarised, 6 steps): 15 s on 16 vCPUs (AMD EPYC).", "Our DFT code, PBEsol+U single point with band energies, 3 runs (24 atoms, 96 k-points, spin-polarised): from 17 s (bands at 15 k-points) to 42 s (bands at 75 k-points) on 16 vCPUs (AMD EPYC), summing to 86 s.", "Our DFT code, PBEsol+U DFPT permittivity and Born charges with their ground state (24 atoms, 48 k-points, further k-points of its own for the field's response, spin-polarised): 2.8 min on 16 vCPUs (AMD EPYC).", "phonopy, phonon spectrum and thermal properties from given force constants (12 atoms): 12 s on 4 vCPUs (Intel Xeon).", "phonopy, phonon density of states from given force constants (12 atoms): 6 s on 4 vCPUs (Intel Xeon).", "phonopy, phonon dispersion from given force constants (12 atoms): 2 s on 4 vCPUs (Intel Xeon).", "Together these used 72 vCPU-hours."]}}